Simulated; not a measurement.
{"material": "amorphous Sb₃₁Te₆₉", "nominal_atomic_percent": {"Sb": 31.0, "Te": 69.0}, "how_its_cells_were_made": "A learned potential (a NEP) cooled 6 melts of about 100 atoms (starting temperature 1200 K) at 0.7 to 6.3 K/ps, under 0.3 GPa, and another, PET-MAD, annealed them. VASP, in r²SCAN+rVV10 without spin, then relaxed each glass's atoms and volume at 0 K. The melts were cooled under a load, which was chosen to bring six trial glasses near their measured densities. So fast a quench leaves more disorder than a real glass has, and the composition may really crystallise or unmix.", "cells": 6, "density": {"method": "The volume that VASP's r²SCAN+rVV10 gave after the learned potential's quench.", "known_error": "It was about 4% under the measured density in 32 chalcogenide glasses and films.", "g_per_cm3": 5.86}, "thermal_conductivity": {"method": "Calculated by the harmonic theory of Allen and Feldman, in r²SCAN+rVV10 without spin, by our plane-wave PAW DFT code. That relaxed each cell's atoms again at its volume, to 0.003 eV/Å, and found its force constants by perturbation theory, at 300 eV and Γ. They were interpolated to 4×4×4 wavevectors, with the long-ranged forces of the Born charges. Those forces are left out in cells 2, 3, 4 and 5, where the filled and empty levels at that k-point, which may be a defect's, lie within 0.5 eV, and the levels there are smeared by 0.05 eV. A mode's diffusivity sums its couplings to the others by the heat flux, and we gave that sum's delta function a Gaussian's standard deviation of 0.25 to 0.27 meV, which is four spacings of the lower half of the modes. The modes have Bose–Einstein statistics, and the structure is frozen at every temperature. Anharmonicity, the long free paths of sound waves, any electrons' heat and a film's interfaces are left out.", "known_error": "It usually reads low, and it failed its check on changes. For about 35 chalcogenide glasses and films at room temperature, it gave a median of about 0.75 of the measured value, and 0.6 to 1.15 for eight in ten. Most bulk selenides read about 0.7, as did Ge₂Sb₂Te₅, the best-measured film, while one laboratory's films and two Te-rich glasses mostly read high. It followed the changes among bulk Ge–Ga–Se glasses, but among like tellurides it did worse than assuming none. Other temperatures are unchecked, and many such glasses soften or crystallise below 600 K.", "numerical_tests": "In tests on about ten chalcogenide cells, another k-point moved the value at 300 K by up to 4%, and the recommended 500 eV by about 1% at most. Leaving out the Born charges' forces lowered it by 2 to 6%. VASP's force constants, with our own sum, gave 7% more in one cell. Twice the atoms moved GeSe₂'s by −1 ± 3%.", "cautions": ["Some of these results are doubtful; see the notes after them."], "at_300_k_w_per_m_k": 0.162, "its_standard_error_over_the_cells": 0.004, "by_cell_at_300_k_w_per_m_k": {"1": 0.156, "2": 0.159, "3": 0.181, "4": 0.161, "5": 0.15, "6": 0.163}, "thermal_diffusivity_at_300_k_mm2_per_s": 0.142, "by_temperature_w_per_m_k": {"100 K": 0.151, "150 K": 0.157, "200 K": 0.16, "250 K": 0.161, "300 K": 0.162, "400 K": 0.162, "500 K": 0.163, "600 K": 0.163}, "notes_on_the_results": {"cautions": ["In cells 1, 3, 4 and 6, some interpolated modes away from Γ are imaginary, and are left out."]}}, "minimum_thermal_conductivity": {"method": "Cahill and Pohl's formula, for comparison, with the speeds of sound from Voigt's averages of VASP's r²SCAN+rVV10 elastic constants. For those a learned potential proposed how the ions follow a strain.", "known_error": "It reads high. For about 35 chalcogenides, the value at 300 K was a median 1.3 times the measured one, and 1.1 to 2.1 for eight in ten. Such cells' Young's moduli average about 14% under the measured ones, so the speeds are probably a little low.", "longitudinal_and_transverse_speeds_km_per_s": [2.19, 1.16], "at_300_k_w_per_m_k": 0.23, "at_high_temperature_w_per_m_k": 0.23}, "thermodynamics": {"method": "Our harmonic sums over the same r²SCAN+rVV10 modes of our DFT code, at constant volume.", "known_error": "They weren't checked against measurements. They leave out anharmonicity, expansion, the glass transition and the configurational entropy.", "heat_capacity_j_per_g_k": {"100 K": 0.17, "150 K": 0.184, "200 K": 0.19, "250 K": 0.193, "300 K": 0.194, "400 K": 0.196, "500 K": 0.197, "600 K": 0.197}, "vibrational_entropy_at_300_k_j_per_k_and_mole_of_atoms": 51.2, "zero_point_energy_mev_per_atom": 16.3}, "vibrations": {"method": "Our sums over the same harmonic r²SCAN+rVV10 modes and Allen–Feldman diffusivities of our DFT code, with the cells pooled. A participation ratio is 1 where all atoms share a mode's energy equally.", "known_error": "They weren't checked against measurements. In four cells of various glasses, VASP's wavenumbers agreed within about 5 cm⁻¹ (root mean square). So small a cell describes the lowest band poorly, and overstates a localised mode's participation ratio.", "columns": ["per cent of the modes", "their mean diffusivity in mm²/s", "per cent of the conductivity at 300 K", "their mean participation ratio at Γ", "per cent of the infrared intensity at Γ, by the Born charges of cells 1 and 6"], "by_wavenumber_per_cm": {"0 to 20": [4.0, 0.52, 14.9, 0.46, 1.4], "20 to 40": [13.8, 0.267, 26.3, 0.52, 5.8], "40 to 60": [17.4, 0.186, 23.2, 0.51, 11.1], "60 to 80": [15.8, 0.136, 15.4, 0.44, 13.5], "80 to 100": [10.5, 0.083, 6.2, 0.29, 13.8], "100 to 120": [8.2, 0.061, 3.6, 0.2, 21.2], "120 to 140": [9.9, 0.069, 4.7, 0.27, 18.9], "140 to 160": [12.6, 0.053, 4.6, 0.27, 9.7], "160 to 180": [7.7, 0.023, 1.2, 0.15, 4.5], "180 to 200": [0.1, 0.0, 0.0, 0.02, 0.0]}}, "notes_on_the_results": {"remarks": ["5 of the 6 melts showed Bragg peaks at first, and ended amorphous only when cooled again, faster."]}, "run_times": ["r²SCAN+rVV10 relaxation, perturbation theory with a field and Allen–Feldman sums in our DFT code, 2 runs (97 to 103 atoms): 3,199 to 4,191 s each on 16 vCPUs (AMD EPYC).", "r²SCAN+rVV10 relaxation, perturbation theory and Allen–Feldman sums in our DFT code, 4 runs (97 to 103 atoms): 2,864 to 4,049 s each on 16 vCPUs (AMD EPYC)."]}